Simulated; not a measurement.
{"fragment": "cyclo[C(CHCH)CHCHCHCH]", "formula": "C7H6", "face": "Rh(111)", "about": "Part of a network of reactions for the thermal atomic layer deposition of Rh on itself. The slab was cut from the crystal at rev-vdW-DF2's lattice (a = 3.811 Å), and is 6.6 Å thick, with its lowest 50% of atoms held. In rev-vdW-DF2's tests of this slab with Cl, CO and an adatom, a finer k-mesh than the energies' moved an energy of adsorption by up to 0.01 eV (0.6%), a wider cell (where the site was the same) by 0.04 eV (2.1%), and more held layers by 0.06 eV (3.0%), where the percentages are of those energies' mean size. The clean slab has no moment in rev-vdW-DF2, but r²SCAN+rVV10 has a magnetic state that is 3 meV an atom lower, which isn't used.", "method": "Plane-wave PAW DFT. rev-vdW-DF2 made the structures and vibrations, from starts that learned potentials proposed, and r²SCAN+rVV10, optB88-vdW and RPBE are single points on those structures. optB88-vdW is close kin to rev-vdW-DF2, so their agreement shows little, and RPBE has no dispersion, so it binds large fragments too weakly. A star marks what is adsorbed. Each fragment is alone in its cell on a clean face, where a film that grows is crowded and rough. Energies are electronic, with no zero-point energy unless they say so. The slab is Rh64, with its lowest 32 atoms held, in a cell of 1.01 nm² by 22.5 Å, with a dipole correction. Its k-mesh is 2×2 shifted for structures and 3×3 shifted for energies, which are extrapolated from a Gaussian smearing of 0.2 eV. Each energy had a search for lower electronic states. rev-vdW-DF2's also tested for a magnet, and the other methods have spin only where it found one. Free molecules and solids were relaxed in rev-vdW-DF2 too, in cells and meshes of their own, and each method has one cutoff for them and the slab. Atoms count as bonded within 1.22 times the sum of their covalent radii plus 0.1 Å, and hollows of different stacking aren't told apart. Wavenumbers are with the slab held still, so by the reduced mass the stretch of a bond to one of its atoms is too low, by up to about half where that atom is much the lighter.", "search": "The learned potential PET-MAD relaxed 112 starts, which were made by docking it at random sites. It then tried 96 changes to the lowest. Another learned potential relaxed 144 more starts. DFT relaxed 3 of the proposed structures.", "known_errors": ["Against 9 binding energies of H, O and small molecules on Ru, Rh and Ir, derived from measurements, the mean absolute error was 0.33 eV (29% of the mean size) in rev-vdW-DF2, 0.49 (43%) in r²SCAN+rVV10, 0.33 (29%) in optB88-vdW and 0.29 (25%) in RPBE. In rev-vdW-DF2, all of them were too strong. RPBE's error is mostly that of NH₃ and two alkanes, which it binds too weakly or not at all. In rev-vdW-DF2, 7 differences between them of over 0.2 eV (0.61 on average) were 25% off, and 100% had the right sign. So rev-vdW-DF2 missed our pass mark (0.2 eV and 25%, with differences under 50% off and 85% right in sign). Trends between faces are barely tested. No measured case had a halogen, a precursor or a large ligand, or was on Mo or a compound.", "A random 75 early fragments were searched again, about three times as hard and from another seed. In rev-vdW-DF2 that found a state over 0.1 eV lower (3% of a mean formation energy) in 6 of them, by at most 0.8 eV. The larger ones among them had had about 50 to 65 starts on PET-MAD, where later ones have 112."], "first_starts_that_became_something_else_on_PET-MAD": {"cyclo[C(CHCH)CCHCHCH]* + H*": 8, "cyclo[C(CCH)CHCHCHCH]* + H*": 3, "cyclo[C(CHCH)CHCCHCH]* + H*": 2, "cyclo[C(CHC)CHCHCHCH]* + H*": 1, "others": 2}, "formation_energy_eV": {"reaction": "7 CH4(g) → cyclo[C(CHCH)CHCHCHCH]* + 11 H2(g)", "rev-vdW-DF2": 5.53, "r²SCAN+rVV10": 6.14, "optB88-vdW": 5.7, "RPBE": 8.3, "range": "2.77 eV, 43% of their mean size (0.61 eV without RPBE)", "signs": "agree"}, "in_rev-vdW-DF2": {"bonded": "C to 2 Rh; C to 1 Rh (×6)", "bonds_to_the_slab_Å": {"C1–Rh(s)": [2.01, 2.18], "C3–Rh(s)": [2.15], "C5–Rh(s)": [2.33], "C6–Rh(s)": [2.12], "C8–Rh(s)": [2.21], "C10–Rh(s)": [2.22], "C12–Rh(s)": [2.13]}, "own_bonds_Å": {"C1–C3": 1.44, "C3–C5": 1.46, "C5–C6": 1.48, "C6–C8": 1.47, "C8–C10": 1.44, "C5–C12": 1.45, "C10–C12": 1.48}, "bader_charge_e": -0.38, "bader_charges_e": {"C1": -0.25, "C3": -0.06, "C5": -0.06, "C6": -0.09, "C8": -0.08, "C10": -0.09, "C12": -0.09}, "work_function_eV": {"clean": 5.43, "with_it": 4.4}, "d_band_centre_of_the_bonded_atoms_when_clean_eV": -1.77, "largest_move_of_a_slab_atom_Å": 0.2, "wavenumbers_cm-1": "106 128 176 279 317 354 376 439 476 497 580 599 662 730 756 757 773 804 845 869 875 950 958 1030 1045 1107 1175 1188 1250 1286 1316 1348 1398 2846 2992 3043 3072 3086 3098", "poses_and_their_eV_above_it_on_the_structures_mesh": [["C to 2 Rh; C to 1 Rh (×6)", 0.0], ["C to 2 Rh; C to 1 Rh (×6)", 0.18], ["C to 3 Rh; C to 1 Rh (×6)", 0.31]], "structure_Å": "C1 0.00 0.00 1.64; H2 0.13 -0.97 2.17; C3 -1.06 0.82 2.16; H4 -1.78 0.36 2.85; C5 -1.13 2.27 2.07; C6 -2.42 3.00 2.11; H7 -3.28 2.58 2.63; C8 -2.09 4.43 2.22; H9 -2.78 5.16 2.64; C10 -0.66 4.58 2.21; H11 -0.13 5.43 2.63; C12 -0.05 3.24 2.11; H13 0.93 3.01 2.52; Rh(s) -1.49 0.37 0.10; Rh(s) 1.25 0.40 0.12; Rh(s) -0.08 2.77 0.04; Rh(s) -2.85 2.75 0.05; Rh(s) -1.46 5.08 0.20"}, "run_times": ["a search for a fragment's poses with the learned potential PET-MAD (77 atoms): 445 s on 16 vCPUs (AMD EPYC).", "relaxations with a learned potential, and not DFT (77 atoms): 25 s on one shared H100.", "rev-vdW-DF2 relaxation of a slab, 4 runs (64 to 77 atoms): 27 to 85 s each on 16 vCPUs (AMD EPYC).", "rev-vdW-DF2 single point on a slab, with a search for lower electronic states, 3 runs (64 to 77 atoms): 21 to 280 s each on 16 vCPUs (AMD EPYC).", "r²SCAN+rVV10 single point on a slab, with a search for lower electronic states, 2 runs (64 to 77 atoms): 103 to 266 s each on 16 vCPUs (AMD EPYC, Intel Xeon).", "optB88-vdW single point on a slab, with a search for lower electronic states, 2 runs (64 to 77 atoms): 43 to 111 s each on 16 vCPUs (AMD EPYC, Intel Xeon).", "RPBE single point on a slab, with a search for lower electronic states, 2 runs (64 to 77 atoms): 26 to 62 s each on 16 vCPUs (AMD EPYC).", "rev-vdW-DF2 force constants of an adsorbate by finite differences in the DFT code, 3 runs (77 atoms): 309 to 721 s each on 16 vCPUs (AMD EPYC, Intel Xeon)."]}